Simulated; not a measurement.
{"formula": "Pd14CuAu", "space_group": "Amm2", "property": "magnetic ground state among collinear orders", "method": {"name": "r²SCAN", "program": "dft", "known_error": "On metals with no moment on V to Ni or in an f shell in our tests, it told rightly whether a magnet has a net moment or is an antiferromagnet in 4 of 7, gave moments to 7 of 18 that have no magnetic order, and made weak magnets' moments several times too large. Its competing phases and elements may have used any of our builds. Put on one zero, their energies agreed within 0.13 meV per atom in nine of ten, but about one magnetic run in fifty ended in another state."}, "notes": ["The moments are spins alone, and a site's is that within a sphere whose radius is about 0.4 of its atom's shortest bond.", "A label such as Pd1 counts that element's sites, in the structure's order.", "The values with spin–orbit coupling rest on a further run, with no atom moved and the spins started along c. All the others leave it out."], "caution": "Some of these results are doubtful; see the notes after them.", "structure": {"cell": {"a": 9.096, "b": 5.499, "c": 9.566}, "sites": [["Pd", "2a", 0, 0, 0], ["Pd", "2a", 0, 0, 0.4993], ["Pd", "4c", 0.248, 0, 0.6648], ["Pd", "4c", 0.2535, 0, 0.1667], ["Pd", "4d", 0, 0.2492, 0.2499], ["Pd", "4e", 0.5, 0.2493, 0.5799], ["Pd", "8f", 0.2515, 0.2474, 0.4152], ["Cu", "2b", 0.5, 0, 0.3303], ["Au", "2b", 0.5, 0, 0.8295]], "relaxed_in": "r²SCAN", "starting_structure": "a calculated one from the Alexandria database"}, "values": {"magnetic_order": "ferromagnetic", "kind_of_order_is_decided_in_this_method": true, "net_moment_μB_per_formula_unit": 4.94, "magnetisation_T": 0.24, "site_moments_μB": {"Pd1": 0.41, "Pd2": 0.41, "Pd3": 0.35, "Pd4": 0.38, "Pd5": 0.44, "Pd6": 0.29, "Pd7": 0.34, "Au": 0.05}, "spin_polarisation_at_fermi_level_percent": -65, "with_spin_orbit": {"sizes_of_spin_moments_μB": {"Pd": {"from": 0.27, "to": 0.42}}, "net_spin_moment_μB_per_formula_unit": 4.6}, "without_it_on_the_same_k_points": {"sizes_of_spin_moments_μB": {"Pd": {"from": 0.29, "to": 0.44}}, "net_spin_moment_μB_per_formula_unit": 4.88}, "list_of_orders": [{"order": "parallel spins", "energy_meV_per_magnetic_atom": 0}, {"order": "spins opposed in all of the Pd4–Pd4 pairs at 4.48 Å (0.3 μB on only 6/7 of the Pd)", "energy_meV_per_magnetic_atom": 5.2}, {"order": "no moments", "energy_meV_per_magnetic_atom": 10.7}]}, "ground_state": {"method": "r²SCAN", "program": "dft", "energy_above_hull_meV_per_atom": 20}, "notes_on_the_results": {"notes": ["By their coarse meshes of k-points, the list's energies can be several meV off.", "The polarisation is averaged over about 0.1 eV, and is negative since it favours the minority spin.", "DFT often gives a metal weak moments that the real one lacks, so this one's may not be real.", "This is the lowest state found from 53 collinear starts. The list's distances and energies, per Pd, are from rougher runs with fewer k-points, on the structure relaxed from parallel spins. With the two compared states relaxed and with the full k-points, the best other state lies 5.2 meV per Pd higher."]}}